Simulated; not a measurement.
{"formula": "NbV2Pt", "space_group": "P4_2/mmc", "property": "orbital make-up of the electronic states", "method": {"name": "r²SCAN, with Löwdin's projections of the states", "program": "our DFT code", "known_error": "In our tests on 61 crystals, our DFT code and VASP agreed within 0.05 eV on a centre and 1 point on a share nine times in ten, but another choice of orbitals often changes a share by 10 to 60% of itself, and typically moves a centre by 0.1 eV, or by 0.3 for an early metal's d and 0.7 for a metal's p."}, "notes": ["Our DFT code projects the states on free atoms' orbitals, made orthogonal by Löwdin's method, and our own script averages over energy, so counts and shares are approximate.", "A shell's centre is the mean energy of the middle 80% of its filled states, over all its element's atoms, and its marks are the means around their 10% and 90% points. Its count includes its share of the bonds, so a formally empty shell has one too.", "Energies are from the Fermi level, and states are counted down to −12 eV, or −17 for Nb 4d and V 3d. A shell may have gaps between its marks, so its centre is a mean and needn't be a level. Weight in a distant band can pull a mark far out, and the centre too.", "Densities of states are of both spins, and are converged to about 5%, except beside narrow peaks and in dips. Those at the Fermi level are averaged over about 0.1 eV, so beside a steep edge they take in its tail.", "The rest of the states lies in shells that aren't named, such as most elements' outer s, or in no orbital, as between the atoms. Most metals' empty p shells aren't projected on, so their neighbours' counts and shares take in part of that weight.", "These states are calculated without spin–orbit coupling, which would split Pt 5d.", "The remaining notes are on the crystal's structure and ground state.", "r²SCAN can give a metal moments that are too large, or that the real one lacks, and can choose the wrong order."], "values": {"filled_shells": {"Nb 4d": {"electrons_per_atom": 4.4, "centre_eV": -2.58, "lower_mark_eV": -5.4, "upper_mark_eV": -0.7}, "V 3d": {"electrons_per_atom": 3.9, "centre_eV": -1.57, "lower_mark_eV": -4.4, "upper_mark_eV": -0.4}, "Pt 5d": {"electrons_per_atom": 8.8, "centre_eV": -4.47, "lower_mark_eV": -5.3, "upper_mark_eV": -2.5}}, "states_at_the_fermi_level_per_eV_per_atom": 0.87, "mean_states_per_eV_per_atom_in_ranges_from_the_fermi_level": {"−1.5 to 0 eV": 1.17, "−0.3 to 0 eV": 0.81, "0 to 0.3 eV": 0.91, "0 to 1.5 eV": 0.93}, "shares_at_the_fermi_level_percent": {"V 3d": 64, "Nb 4d": 16, "Pt 5d": 10, "the rest": 9}, "states_at_the_fermi_level_per_eV_per_atom_of_its_element": {"Nb 4d": 0.57, "V 3d": 1.12, "Pt 5d": 0.35}}, "structure": {"cell": {"a": 4.929, "c": 5.013}, "sites": [["Nb", "2e", 0, 0, 0.25], ["V", "4k", 0.251, 0.5, 0.5], ["Pt", "2c", 0, 0.5, 0]], "relaxed_in": "r²SCAN", "starting_structure": "a calculated one from the Open Quantum Materials Database"}, "ground_state": {"method": "r²SCAN", "program": "our DFT code", "energy_above_hull_meV_per_atom": 45, "magnetic_order": "antiferromagnetic"}, "notes_on_the_results": {"notes": ["Within 1.5 eV of the Fermi level the density of states, per eV and atom and averaged over about 0.1 eV, is highest (1.72) at −1.45 eV. It stays above half of that from −2.03 to −0.28 eV, which reaches beyond those 1.5 eV. Within 1.5 eV of the Fermi level it is lowest (0.58) at +1.25 eV."]}, "run_times": {"this_property": ["Our DFT code, r²SCAN single point with density of states (8 atoms, 7×7×7 k-mesh, 13×13×13 k-mesh for the density of states, spin-polarised): 94 s on 16 vCPUs (Intel Xeon)."]}}